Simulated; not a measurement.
{"formula": "Ba4GeSeBr2", "space_group": "P2/m", "property": "orbital make-up of the electronic states", "method": {"name": "r²SCAN+rVV10, with Löwdin's projections of the states", "program": "our DFT code", "known_error": "In our tests on 61 crystals, our DFT code and VASP agreed within 0.05 eV on a centre and 1 point on a share nine times in ten, but another choice of orbitals often changes a share by 10 to 60% of itself, and typically moves a centre by 0.1 eV, or by 0.3 for an early metal's d and 0.7 for a metal's p."}, "notes": ["Our DFT code projects the states on free atoms' orbitals, made orthogonal by Löwdin's method, and our own script averages over energy, so counts and shares are approximate.", "A shell's centre is the mean energy of the middle 80% of its filled states, over all its element's atoms, and its marks are the means around their 10% and 90% points. Its count includes its share of the bonds, so a formally empty shell has one too.", "Energies are from the Fermi level, and states are counted down to −17 eV. A shell may have gaps between its marks, so its centre is a mean and needn't be a level. Weight in a distant band can pull a mark far out, and the centre too.", "Densities of states are of both spins, and are converged to about 5%, except beside narrow peaks and in dips. Those at the Fermi level are averaged over about 0.1 eV, so beside a steep edge they take in its tail.", "The rest of the states lies in shells that aren't named, such as most elements' outer s, or in no orbital, as between the atoms. Most metals' empty p shells aren't projected on, so their neighbours' counts and shares take in part of that weight.", "The empty d shell of Ba is projected on for the shares, and not for the counts.", "The d shell of Ba is wide enough to take in part of the neighbours' states, so its weight at the Fermi level can be too high.", "These states are calculated without spin–orbit coupling, which would split Ba 5p, Br 4p and Se 4p."], "caution": "The crystal's structure or ground state is in some doubt; see the notes after the results.", "values": {"filled_shells": {"Ba 5p": {"electrons_per_atom": 6.0, "centre_eV": -14.22, "lower_mark_eV": -14.7, "upper_mark_eV": -13.7}, "Ge 4s": {"electrons_per_atom": 1.7, "centre_eV": -6.8, "lower_mark_eV": -7.5, "upper_mark_eV": -6.5}, "Ge 4p": {"electrons_per_atom": 4.5, "centre_eV": -0.57, "lower_mark_eV": -1.8, "upper_mark_eV": -0.2}, "Se 4p": {"electrons_per_atom": 5.5, "centre_eV": -3.36, "lower_mark_eV": -3.6, "upper_mark_eV": -3.2}, "Br 4p": {"electrons_per_atom": 5.8, "centre_eV": -5.5, "lower_mark_eV": -5.8, "upper_mark_eV": -5.2}}, "states_at_the_fermi_level_per_eV_per_atom": 0.097, "mean_states_per_eV_per_atom_in_ranges_from_the_fermi_level": {"−1.5 to 0 eV": 0.5, "−0.3 to 0 eV": 0.33, "0 to 0.3 eV": 0.11, "0 to 1.5 eV": 0.41}, "shares_at_the_fermi_level_percent": {"Ba 5d": 56, "Ge 4p": 40, "Br 4p": 1, "the rest": 3}, "states_at_the_fermi_level_per_eV_per_atom_of_its_element": {"Ba 5d": 0.11, "Ge 4s": 0.0, "Ge 4p": 0.31, "Se 4p": 0.001, "Br 4p": 0.004}}, "structure": {"cell": {"a": 8.243, "b": 4.789, "c": 8.23, "beta": 109.69}, "sites": [["Ba", "2m", 0.2501, 0, 0.7774], ["Ba", "2n", 0.236, 0.5, 0.2261], ["Ge", "1a", 0, 0, 0], ["Se", "1e", 0.5, 0.5, 0], ["Br", "1f", 0, 0.5, 0.5], ["Br", "1g", 0.5, 0, 0.5]], "relaxed_in": "r²SCAN+rVV10", "starting_structure": "a calculated one from the Alexandria database"}, "ground_state": {"method": "r²SCAN+rVV10", "program": "our DFT code", "energy_above_hull_meV_per_atom": 11, "magnetic_order": "none"}, "notes_on_the_results": {"notes": ["Within 1.5 eV of the Fermi level the density of states, per eV and atom and averaged over about 0.1 eV, is highest (1.55) at −0.60 eV. It stays above half of that from −0.78 to −0.38 eV. Unaveraged, it is under 0.002, as in a gap or a very light band, from about −3.18 to −1.07 eV.", "The remaining notes are on the crystal's structure and ground state.", "The ground state's bands, in r²SCAN+rVV10, touch or overlap only slightly, and that functional can close a real gap."]}, "run_times": {"this_property": ["Our DFT code, r²SCAN+rVV10 single point with density of states, 2 runs (8 atoms, 200 k-points, 1,134-point k-mesh for the density of states): 75 to 93 s each on 16 vCPUs (Intel Xeon).", "Of these, the runs added for the analysis of the shells (methods run: r²SCAN+rVV10) used 25 vCPU-minutes.", "Of these, the runs added for the analysis of the Fermi level (methods run: r²SCAN+rVV10) used 20 vCPU-minutes.", "A calculation may also rest on runs that weren't added for it."]}}